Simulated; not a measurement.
{"formula": "BaIn(BO3)F2", "space_group": "P6_3/m", "property": "refractive index and optical absorption", "method": {"name": "r²SCAN by independent particles, moved to HSE06's gap, without excitons, local fields, phonons or spin–orbit coupling", "program": "dft", "known_error": "In our tests on 54 crystals with direct gaps over 1.2 eV, it missed the refractive index measured below the gap by 3% on average, while Abbe numbers were about a quarter too high, and absorption near the edge was often only half the measured."}, "notes": ["The remaining notes are on the crystal's structure and ground state.", "The gap in r²SCAN is typically 20 to 30% too narrow, by our tests."], "structure": {"cell": {"a": 5.022, "c": 9.76}, "sites": [["Ba", "2b", 0, 0, 0], ["In", "2c", "1/3", "2/3", 0.25], ["B", "2d", "2/3", "1/3", 0.25], ["O", "6h", 0.3673, 0.0962, 0.25], ["F", "4f", "1/3", "2/3", 0.0336]], "relaxed_in": "r²SCAN", "starting_structure": "a calculated one from the Open Quantum Materials Database"}, "values": {"refractive_index_at_long_wavelengths": 1.69, "electronic_permittivity": 2.86, "refractive_index_at_589_nm": 1.71, "refractive_index_at_589_nm_by_polarisation": {"across c": 1.73, "along c": 1.67}, "birefringence_at_long_wavelengths": 0.056, "birefringence_at_589_nm": 0.06, "abbe_number": 60, "onset_of_direct_absorption_at_1_per_μm_eV": 6.12, "onset_above_band_gap_eV": 0.58, "onset_of_direct_absorption_at_10_per_μm_eV": 6.71, "direct_absorption_at_589_nm_per_μm": 0, "efficiency_of_an_ideal_solar_cell_0.5_μm_thick_by_direct_absorption_percent": 0.0}, "ground_state": {"method": "r²SCAN", "program": "dft", "energy_above_hull_meV_per_atom": 66, "magnetic_order": "none"}, "notes_on_the_results": {"notes": ["Every transition is moved up by 1.15 eV, which makes the least direct gap 6.03 eV, as in HSE06. The band gap in HSE06 is 5.54 eV, and without phonons nothing is absorbed between the two.", "The transition across r²SCAN's least direct gap, at Γ, is forbidden or nearly so: its Kane energy 2|p|²/m is under 0.01 eV. The first transition at that point whose mean Kane energy is 1 eV or more lies 0.09 eV higher.", "Some polarisation reaches 1 per μm at 6.12 eV, and at 6.53 eV all of them do, a spread of 0.42 eV. By axis, it is first reached at 6.12 eV across c and 6.53 eV along c.", "Up to 13 eV, the mean ε₂, smoothed by 0.1 eV, has peaks of 2.0 at 7.5 eV and 3.6 at 10.9 eV.", "The onsets share the error of HSE06's gap. In our tests on crystals other than halides to which it gave 4 to 6 eV, HSE06 missed 14 measured band gaps by 0.4 eV on average, nearly always too narrow, and 28 edges of absorption by as much, either way."]}, "run_times": {"this_property": ["HSE06 single point with band energies (16 atoms, 32 k-points, bands at 3 k-points): 18 s on 16 vCPUs (AMD EPYC).", "r²SCAN single point with independent-particle optics (16 atoms, 108 k-points, 115 bands, k·p interpolation between the k-points): 41 s on 4 vCPUs (AMD EPYC).", "r²SCAN single point with independent-particle optics (16 atoms, 108 k-points, 1 k-point for the optics, 40 empty bands): 11 s on 4 vCPUs (AMD EPYC).", "Together these used 8.3 vCPU-minutes."]}}